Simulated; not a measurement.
{"material": "amorphous Zn₅₀Ge₃₀W₂₀ oxide", "nominal_atomic_percent": {"Ge": 11.11, "O": 62.96, "W": 7.41, "Zn": 18.52}, "how_its_cells_were_made": "The learned potential PET-MAD-S 1.6 cooled 6 melts of about 99 atoms (starting temperature 3000 to 3500 K) at 67 to 76 K/ps, with its pressure corrected to DFT's, to 45% of their starting temperature, and then to 300 K in a few ps. VASP, in r²SCAN+rVV10 without spin, then relaxed each glass's atoms and volume at 0 K. Springs kept the hot anions from pairing. So fast a quench leaves more disorder than a real glass has, and the composition may really crystallise or unmix.", "cells": 6, "density": {"method": "The volume that VASP's r²SCAN+rVV10 gave after the learned potential's quench.", "known_error": "It was 4% from the measured density (root mean square) in 45 oxide glasses and dense films.", "g_per_cm3": 5.5}, "thermal_conductivity": {"method": "Calculated by the harmonic theory of Allen and Feldman, in r²SCAN+rVV10 without spin, by our plane-wave PAW DFT code. That relaxed each cell's atoms again at its volume, to 0.003 eV/Å, and found its force constants by perturbation theory, at 500 eV and Γ. They were interpolated to 4×4×4 wavevectors, with the long-ranged forces of the Born charges. A mode's diffusivity sums its couplings to the others by the heat flux, and we gave that sum's delta function a Gaussian's standard deviation of 0.98 to 1 meV, which is four spacings of the lower half of the modes. The modes have Bose–Einstein statistics, and the structure is frozen at every temperature. Anharmonicity, the long free paths of sound waves, any electrons' heat and a film's interfaces are left out.", "known_error": "It usually reads low, and it failed its check on films. For about 55 bulk oxide glasses at room temperature, it gave a median 0.8 of the measured value, and 0.65 to 1.1 for eight in ten. About a quarter of those were measured as diffusivities, which we multiplied by our own heat capacities. For 19 oxide and nitride films the median was 0.8 too, but that range was 0.5 to 1.6, and it predicted the changes between one laboratory's films no better than assuming none. In–Zn and In–Ga–Zn oxides read 0.45 to 0.75, and no oxide of Hf or Zr could be checked. Other temperatures are nearly unchecked, and the cold values can be much lower still, as Si₃N₄'s was at 100 K.", "numerical_tests": "In tests on three to fourteen oxide cells each, other k-points, a higher cutoff or HSE06 moved the value at 300 K by under 2%. Twice the atoms moved Al₂O₃'s by 2%, and SiO₂'s by −1 ± 8%. VASP's force constants, with our own sum, agreed within 3% in two cells.", "cautions": ["Some of these results are doubtful; see the notes after them."], "at_300_k_w_per_m_k": 0.606, "its_standard_error_over_the_cells": 0.008, "by_cell_at_300_k_w_per_m_k": {"1": 0.605, "2": 0.6, "3": 0.61, "4": 0.64, "5": 0.579, "6": 0.604}, "thermal_diffusivity_at_300_k_mm2_per_s": 0.261, "by_temperature_w_per_m_k": {"100 K": 0.37, "150 K": 0.469, "200 K": 0.531, "250 K": 0.575, "300 K": 0.606, "400 K": 0.647, "500 K": 0.671, "600 K": 0.686}, "notes_on_the_results": {"cautions": ["In cell 1, some interpolated modes away from Γ are imaginary, and are left out."]}}, "minimum_thermal_conductivity": {"method": "Cahill and Pohl's formula, for comparison, with the speeds of sound from Voigt's averages of VASP's r²SCAN+rVV10 elastic constants. For those a learned potential proposed how the ions follow a strain.", "known_error": "For about 75 oxides and nitrides, the value at 300 K was a median 1.0 times the measured one, and 0.7 to 1.6 for eight in ten. Such cells' Young's moduli average about a fifth under the measured ones, so the speeds are probably a tenth low.", "longitudinal_and_transverse_speeds_km_per_s": [4.2, 2.22], "at_300_k_w_per_m_k": 0.79, "at_high_temperature_w_per_m_k": 0.86}, "thermodynamics": {"method": "Our harmonic sums over the same r²SCAN+rVV10 modes of our DFT code, at constant volume.", "known_error": "They weren't checked against measurements. They leave out anharmonicity, expansion, the glass transition and the configurational entropy.", "heat_capacity_j_per_g_k": {"100 K": 0.199, "150 K": 0.28, "200 K": 0.341, "250 K": 0.388, "300 K": 0.423, "400 K": 0.471, "500 K": 0.5, "600 K": 0.518}, "vibrational_entropy_at_300_k_j_per_k_and_mole_of_atoms": 21.5, "zero_point_energy_mev_per_atom": 70.2}, "vibrations": {"method": "Our sums over the same harmonic r²SCAN+rVV10 modes and Allen–Feldman diffusivities of our DFT code, with the cells pooled. A participation ratio is 1 where all atoms share a mode's energy equally.", "known_error": "They weren't checked against measurements. In four cells of various glasses, VASP's wavenumbers agreed within about 5 cm⁻¹ (root mean square). So small a cell describes the lowest band poorly, and overstates a localised mode's participation ratio.", "columns": ["per cent of the modes", "their mean diffusivity in mm²/s", "per cent of the conductivity at 300 K", "their mean participation ratio at Γ", "per cent of the infrared intensity at Γ, by the Born charges of every cell"], "by_wavenumber_per_cm": {"0 to 100": [12.7, 0.447, 28.9, 0.28, 1.1], "100 to 200": [19.9, 0.322, 31.6, 0.37, 4.5], "200 to 300": [16.4, 0.247, 18.7, 0.39, 9.3], "300 to 400": [12.9, 0.169, 9.0, 0.31, 9.7], "400 to 500": [9.2, 0.128, 4.2, 0.17, 11.8], "500 to 600": [7.3, 0.103, 2.3, 0.12, 10.6], "600 to 700": [4.1, 0.094, 0.9, 0.07, 12.0], "700 to 800": [7.1, 0.166, 2.3, 0.13, 21.5], "800 to 900": [6.7, 0.166, 1.7, 0.12, 14.8], "900 to 1000": [3.3, 0.093, 0.4, 0.07, 4.3], "1000 to 1100": [0.5, 0.011, 0.0, 0.04, 0.4]}}, "dielectric_response": {"method": "Perturbation theory in r²SCAN+rVV10 by our DFT code, on a shifted 2×2×2 mesh, with the ions' part from the harmonic modes at Γ. One soft mode can dominate that part in a cell, so these are medians over every cell.", "known_error": "These weren't themselves checked against measurements. In 356 oxide cells both constants were a median 2% above those of a method in VASP, whose static constant erred by about 25% against measured oxides. That one was 1.6 to 1.8 times too high for five of nine films with much La or Zr, and only 0.4 to 0.6 of the four highest measured constants, those of Nb₂O₅, SrTa₂O₆, LaLuO₃ and a bismuth borate.", "electronic_dielectric_constant": 3.61, "static_dielectric_constant": 11.8, "mean_born_charges_e": {"Ge": 3.49, "O": -1.88, "W": 5.02, "Zn": 2.25}}, "run_times": ["r²SCAN+rVV10 relaxation, perturbation theory with a field and Allen–Feldman sums in our DFT code, 6 runs (97 to 103 atoms): 506 to 674 s each on 16 vCPUs (AMD EPYC)."]}